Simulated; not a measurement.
{"formula": "Na2TiS3", "space_group": "C2/m", "property": "orbital make-up of the electronic states", "method": {"name": "r²SCAN, with Löwdin's projections of the states", "program": "our DFT code", "known_error": "In our tests on 61 crystals, our DFT code and VASP agreed within 0.05 eV on a centre and 1 point on a share nine times in ten, but another choice of orbitals often changes a share by 10 to 60% of itself, and typically moves a centre by 0.1 eV, or by 0.3 for an early metal's d and 0.7 for a metal's p."}, "notes": ["Our DFT code projects the states on free atoms' orbitals, made orthogonal by Löwdin's method, and our own script averages over energy, so counts and shares are approximate.", "A shell's centre is the mean energy of the middle 80% of its filled states, over all its element's atoms, and its marks are the means around their 10% and 90% points. Its count includes its share of the bonds, so a formally empty shell has one too.", "Energies are from the valence-band top, and states are counted down to −17 eV. A shell may have gaps between its marks, so its centre is a mean and needn't be a level. Weight in a distant band can pull a mark far out, and the centre too.", "The shares of the highest filled and the lowest empty state are means over any states that are degenerate with them. Those within 0.3 eV can differ, since a flatter band nearby can outweigh that state.", "The rest of the states lies in shells that aren't named, such as most elements' outer s, or in no orbital, as between the atoms. Most metals' empty p shells aren't projected on, so their neighbours' counts and shares take in part of that weight.", "The remaining notes are on the crystal's structure and ground state.", "The gap in r²SCAN is typically 20 to 30% too narrow, by our tests."], "caution": "The crystal's structure or ground state is in some doubt; see the notes after the results.", "values": {"filled_shells": {"Ti 3d": {"electrons_per_atom": 2.5, "centre_eV": null, "lower_mark_eV": null, "upper_mark_eV": -1.2}, "S 3p": {"electrons_per_atom": 4.9, "centre_eV": -2.07, "lower_mark_eV": -3.6, "upper_mark_eV": -0.6}}, "shares_within_0.3_eV_of_the_valence_band_top_percent": {"S 3p": 94, "Ti 3d": 4, "the rest": 2}, "shares_within_0.3_eV_of_the_conduction_band_bottom_percent": {"Ti 3d": 85, "S 3p": 10, "the rest": 5}, "shares_of_the_highest_filled_state_percent": {"S 3p": 96, "Ti 3d": 3, "the rest": 1}, "shares_of_the_lowest_empty_state_percent": {"Ti 3d": 87, "S 3p": 6, "the rest": 7}}, "structure": {"cell": {"a": 6.432, "b": 11.173, "c": 6.864, "beta": 108.69}, "sites": [["Na", "2a", 0, 0, 0], ["Na", "2d", 0, 0.5, 0.5], ["Na", "4g", 0, 0.3452, 0], ["Ti", "4h", 0, 0.1695, 0.5], ["S", "4i", 0.2012, 0, 0.7113], ["S", "8j", 0.2421, 0.1858, 0.2865]], "relaxed_in": "r²SCAN", "starting_structure": "a calculated one from the Alexandria database"}, "ground_state": {"method": "r²SCAN", "program": "our DFT code", "energy_above_hull_meV_per_atom": 0, "magnetic_order": "none"}, "notes_on_the_results": {"notes": ["Part of Ti 3d lies far down, among the s bands, which pull its lower mark down to −6.9 eV, and can pull its centre too, which comes out at −2.61 eV, so neither is given as a value.", "The remaining notes are on the crystal's structure and ground state.", "Learned potentials relaxed some other structures of this formula and put them higher, and DFT didn't calculate them, so one may still be lower."]}, "run_times": {"this_property": ["Our DFT code, r²SCAN single point with density of states (12 atoms, 100 k-points, 1,089-point k-mesh for the density of states): 30 s on 16 vCPUs (Intel Xeon)."]}}